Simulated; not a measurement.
{"formula": "BaMn(SeO4)2", "space_group": "R-3", "property": "orbital make-up of the electronic states", "method": {"name": "r²SCAN+U (U = 1.7 eV on Mn), with Löwdin's projections of the states", "program": "our DFT code", "known_error": "In our tests on eleven compounds of Cr to Ni, VASP's U, which acts on other orbitals than our DFT code's, gave the d states 1 to 9 points more of the valence edge, in one made the lowest empty state another band's, and moved the d states' centre up by up to 0.4 eV and the anion's p down by up to 0.6 in the five where those were compared, while another choice of orbitals often changes a share by 10 to 60% of itself."}, "notes": ["Our DFT code projects the states on free atoms' orbitals, made orthogonal by Löwdin's method, and our own script averages over energy, so counts and shares are approximate.", "A shell's centre is the mean energy of the middle 80% of its filled states, over all its element's atoms, and its marks are the means around their 10% and 90% points. Its count includes its share of the bonds, so a formally empty shell has one too.", "What a shell has below the lowest energy that is counted, as in the 2s bands of N, O and F, is left out, so its count can be short.", "Energies are from the valence-band top, and states are counted down to −12 eV, or −17 for Ba 5p. A shell may have gaps between its marks, so its centre is a mean and needn't be a level. Weight in a distant band can pull a mark far out, and the centre too.", "The U lowers the filled states of the shell that it acts on and raises the empty ones, so these figures depend on its size.", "The shares of the highest filled and the lowest empty state are means over any states that are degenerate with them. Those within 0.3 eV can differ, since a flatter band nearby can outweigh that state.", "The empty d shell of Ba is projected on for the shares, and not for the counts.", "The d shell of Ba is wide enough to take in part of the neighbours' states, so its weight in the filled states can be too high.", "These states are calculated without spin–orbit coupling, which would split Ba 5p and Se 4p.", "The remaining notes are on the crystal's structure and ground state.", "In our tests on oxides of divalent Mn or Ni, the gap in r²SCAN with a U was mostly too narrow, by up to 1.8 eV.", "r²SCAN+U can choose the wrong magnetic order, or give one to a crystal that really has none."], "caution": "Some of these results are doubtful; see the notes after them.", "structure": {"cell": {"a": 5.106, "c": 22.674}, "sites": [["Ba", "3a", 0, 0, 0], ["Mn", "3b", 0, 0, 0.5], ["Se", "6c", 0, 0, 0.2447], ["O", "6c", 0, 0, 0.3176], ["O", "18f", 0.0025, 0.3107, 0.2239]], "relaxed_in": "r²SCAN+U (U = 1.7 eV on Mn)", "starting_structure": "a calculated one from the Alexandria database"}, "values": {"filled_shells": {"Ba 5p": {"electrons_per_atom": 6.0, "centre_eV": -11.56, "lower_mark_eV": -11.6, "upper_mark_eV": -11.0}, "Mn 3d": {"electrons_per_atom": 5.1, "centre_eV": -1.9, "lower_mark_eV": -4.4, "upper_mark_eV": -0.1}, "Se 4p": {"electrons_per_atom": 1.4, "centre_eV": -6.57, "lower_mark_eV": -7.1, "upper_mark_eV": -4.7}, "O 2p": {"electrons_per_atom": 4.9, "centre_eV": -3.47, "lower_mark_eV": -7.1, "upper_mark_eV": -1.7}}, "shares_within_0.3_eV_of_the_valence_band_top_percent": {"Mn 3d": 57, "O 2p": 37, "Se 4p": 1, "Ba 5d": 1, "the rest": 4}, "shares_within_0.3_eV_of_the_conduction_band_bottom_percent": {"O 2p": 30, "Ba 5d": 1, "Se 4p": 1, "the rest": 68}, "shares_of_the_highest_filled_state_percent": {"Mn 3d": 52, "O 2p": 44, "the rest": 4}, "shares_of_the_lowest_empty_state_percent": {"O 2p": 27, "Ba 5d": 1, "Se 4p": 1, "the rest": 71}, "other_spins_edge_below_the_valence_band_top_eV": 1.51, "other_spins_edge_above_the_conduction_band_bottom_eV": 0.23, "top_and_bottom_have_opposite_spins": false}, "ground_state": {"method": "r²SCAN+U", "program": "our DFT code", "energy_above_hull_meV_per_atom": 52, "magnetic_order": "ferromagnetic", "kind_of_order_is_decided_in_this_method": false}, "notes_on_the_results": {"notes": ["The highest energy at which Ba 5p holds most of the states is −11.49 eV, and the next band begins 0.45 eV above that.", "The rest of the states lies in shells that aren't named, such as most elements' outer s, or in no orbital, as between the atoms. At the conduction-band bottom it is so large that the named shells are a poor description. Most metals' empty p shells aren't projected on, so their neighbours' counts and shares take in part of that weight.", "The remaining notes are on the crystal's structure and ground state.", "The magnetic order is undecided, since the lowest states are too close to rank with confidence.", "The gap depends on the order: in r²SCAN+U and on the same k-points, another state, with opposed spins and no net moment, has a gap that is 0.12 eV wider."]}, "run_times": {"this_property": ["Our DFT code, r²SCAN+U single point with density of states, 2 runs (12 atoms, 6×6×6 k-mesh, 13×13×13 k-mesh for the density of states, spin-polarised): 42 to 51 s each on 16 vCPUs (AMD EPYC).", "Of these, the runs added for the analysis of the shells (methods run: r²SCAN+U) used 11 vCPU-minutes.", "Of these, the runs added for the analysis of the band edges (methods run: r²SCAN+U) used 14 vCPU-minutes.", "A calculation may also rest on runs that weren't added for it."]}}